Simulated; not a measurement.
{"formula": "Ti5Nb5Si6", "space_group": "Amm2", "property": "electric field gradients and quadrupole couplings", "method": {"name": "r²SCAN", "program": "dft", "known_error": "In our tests on 74 crystals, 83 quadrupole couplings of various elements lay typically 10% from the measured ones, and within 25% four times in five, though small ones can be far off."}, "notes": ["The gradients are for atoms at rest. Vzz is the tensor's principal value of largest size. A coupling is the size of eQVzz/h, for the isotope's tabulated quadrupole moment Q (Stone, IAEA, INDC(NDS)-0833, 2021). A site's number counts its element's sites in the structure's order."], "caution": "Some of these results are doubtful; see the notes after them.", "values": {"sites": {"Ti1": {"Vzz_1e21_V_per_m2": -2.96, "asymmetry": 0.47, "isotope": "49Ti", "quadrupole_coupling_size_MHz": 17.7, "highest_NQR_line_MHz": 3.71}, "Ti2": {"Vzz_1e21_V_per_m2": -1.39, "asymmetry": 0.85, "isotope": "49Ti", "quadrupole_coupling_size_MHz": 8.31, "highest_NQR_line_MHz": 1.64}, "Nb1": {"Vzz_1e21_V_per_m2": -5.29, "asymmetry": 0.7, "Vzz_axis": "along b (towards a neighbouring Si)", "isotope": "93Nb", "quadrupole_coupling_size_MHz": 40.9, "highest_NQR_line_MHz": 6.54}, "Nb2": {"Vzz_1e21_V_per_m2": 3.72, "asymmetry": 0.91, "Vzz_axis": "at 83° to its shortest bond (to Si)", "isotope": "93Nb", "quadrupole_coupling_size_MHz": 28.8, "highest_NQR_line_MHz": 4.46}, "Nb3": {"Vzz_1e21_V_per_m2": -3.78, "asymmetry": 0.44, "Vzz_axis": "at 18° to its shortest bond (to Si)", "isotope": "93Nb", "quadrupole_coupling_size_MHz": 29.2, "highest_NQR_line_MHz": 4.79}, "Si1": {"Vzz_1e21_V_per_m2": 4.21, "asymmetry": 0.82}, "Si2": {"Vzz_1e21_V_per_m2": -3.88, "asymmetry": 0.98}, "Si3": {"Vzz_1e21_V_per_m2": 3.3, "asymmetry": 0.57}, "Si4": {"Vzz_1e21_V_per_m2": 3.21, "asymmetry": 0.66}}}, "structure": {"cell": {"a": 5.102, "b": 13.191, "c": 7.395}, "sites": [["Ti", "2a", 0, 0, 0], ["Ti", "8f", 0.2487, 0.1663, 0.2682], ["Nb", "2b", 0.5, 0, 0.5448], ["Nb", "4d", 0, 0.1284, 0.6376], ["Nb", "4e", 0.5, 0.1244, 0.8911], ["Si", "2a", 0, 0, 0.366], ["Si", "2b", 0.5, 0, 0.1688], ["Si", "4d", 0, 0.1963, 0.9644], ["Si", "4e", 0.5, 0.2006, 0.5682]], "relaxed_in": "r²SCAN", "starting_structure": "a calculated one from the Alexandria database"}, "ground_state": {"method": "r²SCAN", "program": "dft", "energy_above_hull_meV_per_atom": 70, "magnetic_order": "none"}, "notes_on_the_results": {"notes": ["By Löwdin's projections, Nb1's d orbitals hold 4.32 electrons, and dxy + dx²−y² − (dxz + dyz)/2 − dz² is −0.14, with z along the axis of Vzz; Nb2's d orbitals hold 4.40 electrons, and dxy + dx²−y² − (dxz + dyz)/2 − dz² is +0.02, with z along the axis of Vzz; Nb3's d orbitals hold 4.40 electrons, and dxy + dx²−y² − (dxz + dyz)/2 − dz² is −0.13, with z along the axis of Vzz. These counts move charge from anions to cations, so they compare only between sites with like neighbours, and to about 0.03 electron. A positive imbalance makes Vzz more positive, but uneven p orbitals, which aren't counted, often outweigh it.", "At Ti1, Ti2, Si1, Si2, Si3 and Si4, a coarser mesh of k-points may change the gradient by up to a quarter, or by 0.04 × 10²¹ V/m² where it is small.", "Where the asymmetry is near 1, Vzz's sign and axis say little."]}, "run_times": {"this_property": ["r²SCAN single point with electric field gradients, 2 runs (16 atoms): 17 s (360 k-points) and 32 s (800 k-points) on 16 vCPUs (AMD EPYC).", "r²SCAN single point (16 atoms, 360 k-points): 28 s on 16 vCPUs (AMD EPYC).", "Together these used 21 vCPU-minutes."]}}